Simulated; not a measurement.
{"material": "IrGa on ZnO(000-1)", "family": "contacts to zinc oxide and gallium oxide", "design": {"semiconductor": "ZnO", "face": "(000-1)", "contact": "IrGa"}, "name": "IrGa on ZnO(000-1)", "semiconductor": "ZnO", "semiconductor_face": "(000-1)", "contact": "IrGa", "contact_structure": "relaxed from COD 1523837", "contact_space_group": "Pm-3m", "spin": "none, so any magnetic order is left out", "terminating_element": null, "segregated_element": null, "method": "Periodic cells of alternating semiconductor and contact, each with two interfaces and its own orientation of the contact, which takes the strain. The learned potential PET-MAD chose each cell's endings and arrangement. Our DFT code then relaxed all but the semiconductor's middle in r²SCAN (PAW, 480 eV). A barrier joins r²SCAN's Fermi level to the bulk's HSE06 band edges through the electrostatic potential in that middle, with spin–orbit coupling in the valence edge. It is the named face's, and the interface energy is the mean of that face's and the opposite one's. The interface energy is against the bulk semiconductor and the strained contact, whose strain energy is the learned potential's, at the chemical potentials given, which are in the middle of any range that is left free, and against the pure element for any added atoms. That with no reservoir has each cell at the potentials that favour it least, of those that the two crystals allow. A relaxation has settled once its forces are under 0.12 eV/Å and the next step promises under 0.03 eV, or once they are under 0.35 eV/Å and two steps have gained under 0.03 eV.", "check_against_measurements": {"summary": "This method failed its comparison with measurements on such contacts. Against published electron barriers of 28 contacts on ZnO and β-Ga₂O₃, it was 0.57 eV off (root mean square), and 0.28 eV too low on average. The difference between two contacts was 0.75 eV off, which is worse than the 0.25 eV of predicting none, as it makes barriers vary with the metal far more than measured ones do. Compounds and interface energies are unchecked. That comparison came before the search was made to favour stoichiometric faces, and a rerun of most of its cases was still worse than predicting none. The calculated gaps of ZnO and β-Ga₂O₃ are only 2.50 and 4.19 eV, against a measured 3.35 (as quoted in Allen's thesis, University of Canterbury, 2008) and 4.88 (as quoted by Mock et al., Physical Review B 96, 245205, 2017), so hole barriers are probably too low. So these values are this method's, and aren't known to be a real contact's.", "properties": {}}, "notes": ["with one cell, the barrier is that of the arrangement found, and another search could give a different one", "on this polar face the barrier is rough, as the potential's slope in the semiconductor's middle is followed in a straight line to the face", "every interface is clean and at 0 K; the search lets the outer 3 to 4 Å of each crystal mix, which for a reactive metal can take up most or all of the contact, as that may be only 11 Å thick", "the search is short and can miss the lowest arrangement, and the barriers have no image lowering or band bending", "the k-mesh is shifted to leave out the zone's centre, so states at a band's very edge aren't sampled; a negative barrier means that the Fermi level lies in the band, and its size is rough", "VASP supplied the band edges' small steps from the k-mesh to the true extrema, and the spin–orbit shift", "in choosing the cells, any more or less O than a stoichiometric face has was priced at whichever end of the semiconductor's range of chemical potentials favours it least", "the search could add or remove outer atoms, so the element that meets the contact needn't be the one that usually ends this face"], "caution": "Some of these results are doubtful; see the notes after them.", "electron_barrier_eV": 0.02, "hole_barrier_eV": 2.48, "hse06_band_gap_eV": 2.5, "interface_energy_J_per_m2": 1.02, "interface_energy_with_no_reservoir_J_per_m2": 1.66, "values_are": "means over the cells", "cells_without_a_result": 0, "barrier_standard_error_eV": 0.27, "barrier_standard_error_is": "from the 0.27 eV by which such a contact's cells usually scatter", "chemical_potentials_against_the_elements_eV": {"Zn": -1.64, "O": -1.64, "Ir": -0.43, "Ga": -0.43}, "cells": [{"contact_face": "(111)", "contact_strains_percent": [0.1, 0.1], "area_angstrom2": 63.6, "formula": "Ga36Ir28O63Zn62", "electron_barrier_eV": 0.02, "hole_barrier_eV": 2.48, "interface_energy_J_per_m2": 1.02, "rough_electron_barrier_at_the_opposite_face_eV": -0.35, "k_mesh": [4, 4, 1], "largest_force_eV_per_angstrom": 0.085, "relaxation_settled": true, "thickest_mixed_layer_angstrom": 0.1, "contact_atoms": 64, "contact_atoms_over_3.6_angstrom_from_the_semiconductors": 49, "structure_from_the_learned_potential": {"lattice_angstrom": [[6.478, 5.61, 0.0], [-8.097, 2.805, 0.0], [2.836, -0.803, 38.332]], "species": ["Ir", "Ir", "Ir", "Ir", "Ga", "Ga", "Ga", "Ga", "Ir", "Ir", "Ir", "Ir", "Ga", "Ga", "Ga", "Ga", "Ga", "Zn", "Ga", "Zn", "O", "O", "O", "O", "O", "Zn", "O", "Zn", "Zn", "O", "Zn", "Zn", "Zn", "O", "O", "Zn", "O", "O", "Zn", "O", "O", "O", "Zn", "Zn", "Zn", "Zn", "Zn", "Zn", "Zn", "Zn", "Zn", "Zn", "O", "O", "O", "O", "O", "O", "O", "Zn", "Zn", "Zn", "Zn", "Zn", "Zn", "Zn", "O", "O", "O", "O", "O", "O", "O", "Zn", "Zn", "Zn", "Zn", "Zn", "Zn", "Zn", "O", "O", "O", "O", "O", "O", "O", "Zn", "Zn", "Zn", "Zn", "Zn", "Zn", "Zn", "O", "O", "O", "O", "O", "O", "O", "Zn", "Zn", "Zn", "Zn", "Zn", "Zn", "Zn", "O", "O", "O", "O", "O", "O", "O", "Zn", "Zn", "Zn", "Zn", "Zn", "Zn", "Zn", "O", "O", "O", "O", "O", "O", "O", "Zn", "Zn", "Zn", "Zn", "Zn", "Zn", "Zn", "O", "O", "O", "O", "O", "O", "O", "Ga", "Ga", "Ga", "Ga", "Ga", "Ga", "Ir", "Ir", "Ir", "Ir", "Ga", "Ga", "Ga", "Ga", "Ir", "Ir", "Ir", "Ir", "Ga", "Ga", "Ga", "Ga", "Ir", "Ir", "Ir", "Ir", "Ga", "Ga", "Ga", "Ga", "Ir", "Ir", "Ir", "Ir", "Ga", "Ga", "Ga", "Ga", "Ir", "Ir", "Ir", "Ir", "Ga", "Ga", "Ga", "Ga"], "cartesian_positions_angstrom": [[-2.922, 5.728, -15.491], [-6.171, 2.874, -15.591], [1.079, 4.344, -15.509], [-2.158, 1.461, -15.552], [-3.771, 3.28, -14.547], [3.494, 4.796, -14.486], [0.298, 1.92, -14.594], [-0.464, 6.149, -14.458], [-1.336, 3.723, -13.794], [6.044, 5.239, -13.668], [2.716, 2.374, -13.85], [1.907, 6.44, -13.124], [-3.049, 5.775, -12.965], [-6.097, 2.89, -13.027], [1.052, 4.09, -12.941], [-2.091, 1.413, -12.956], [-1.807, 3.934, -11.441], [-4.395, 2.42, -11.104], [6.442, 5.393, -11.194], [2.391, 2.378, -11.352], [-1.468, 0.654, -10.15], [-0.399, 4.036, -10.115], [-3.268, 3.743, -10.205], [-1.375, 6.663, -10.129], [1.309, 1.055, -10.236], [-3.165, 5.842, -10.481], [3.195, 3.743, -10.112], [3.184, 5.562, -10.923], [0.343, 5.806, -10.922], [1.797, 6.549, -9.853], [-0.264, 2.177, -10.122], [-3.224, 3.707, -8.178], [-6.473, 3.739, -8.197], [-3.211, 5.617, -7.642], [-1.624, 2.748, -7.577], [3.179, 3.74, -8.115], [0.006, 5.659, -7.43], [3.254, 5.568, -7.437], [1.654, 6.582, -7.943], [0.034, 0.024, -7.496], [-4.864, 2.886, -7.512], [1.553, 2.813, -7.567], [-1.552, 6.598, -8.105], [-0.051, 3.842, -8.014], [-1.64, 0.831, -8.093], [-4.854, 2.84, -5.508], [-3.236, 5.61, -5.591], [-1.625, 2.794, -5.539], [-0.008, 5.626, -5.438], [0.01, 0.01, -5.505], [1.609, 2.798, -5.542], [3.248, 5.591, -5.452], [-6.476, 3.751, -4.915], [3.24, 3.706, -4.934], [-3.22, 3.758, -4.941], [-1.647, 6.553, -4.922], [-1.613, 0.942, -4.915], [-0.006, 3.735, -4.933], [1.629, 6.57, -4.919], [-6.478, 3.74, -2.929], [3.239, 3.74, -2.929], [-3.239, 3.74, -2.929], [-1.619, 6.545, -2.929], [-1.619, 0.935, -2.929], [0.0, 3.74, -2.929], [1.619, 6.545, -2.929], [-4.858, 2.805, -2.296], [-3.239, 5.61, -2.296], [-1.619, 2.805, -2.296], [0.0, 5.61, -2.296], [0.0, 0.0, -2.296], [1.619, 2.805, -2.296], [3.239, 5.61, -2.296], [-4.858, 2.805, -0.316], [-3.239, 5.61, -0.316], [-1.619, 2.805, -0.316], [0.0, 5.61, -0.316], [0.0, 0.0, -0.316], [1.619, 2.805, -0.316], [3.239, 5.61, -0.316], [-6.478, 3.74, 0.316], [3.239, 3.74, 0.316], [-3.239, 3.74, 0.316], [-1.619, 6.545, 0.316], [-1.619, 0.935, 0.316], [0.0, 3.74, 0.316], [1.619, 6.545, 0.316], [-6.478, 3.74, 2.296], [3.239, 3.74, 2.296], [-3.239, 3.74, 2.296], [-1.619, 6.545, 2.296], [-1.619, 0.935, 2.296], [0.0, 3.74, 2.296], [1.619, 6.545, 2.296], [-4.858, 2.805, 2.929], [-3.239, 5.61, 2.929], [-1.619, 2.805, 2.929], [0.0, 5.61, 2.929], [0.0, 0.0, 2.929], [1.619, 2.805, 2.929], [3.239, 5.61, 2.929], [-4.863, 2.803, 4.897], [-3.234, 5.608, 4.896], [-1.619, 2.801, 4.903], [-0.003, 5.606, 4.887], [0.0, -0.008, 4.894], [1.613, 2.799, 4.892], [3.238, 5.606, 4.898], [-6.483, 3.739, 5.553], [3.235, 3.73, 5.535], [-3.244, 3.739, 5.538], [-1.613, 6.539, 5.561], [-1.615, 0.927, 5.537], [0.004, 3.746, 5.552], [1.611, 6.539, 5.543], [1.597, 6.516, 7.497], [-3.253, 3.737, 7.5], [0.006, 3.772, 7.509], [3.226, 3.713, 7.49], [-1.588, 6.544, 7.519], [-6.506, 3.734, 7.512], [-1.596, 0.912, 7.501], [3.23, 5.589, 8.098], [-1.613, 2.81, 8.081], [-1.61, 8.393, 8.205], [-4.876, 2.783, 8.134], [1.603, 2.802, 8.189], [-3.231, 5.62, 8.144], [0.003, 5.61, 8.279], [3.341, 5.612, 10.038], [-1.62, 2.737, 10.027], [-4.904, 2.712, 10.067], [1.556, 2.782, 10.134], [6.425, 5.613, 10.204], [-3.162, 5.682, 10.078], [-0.003, 5.635, 10.26], [-1.623, 0.961, 10.674], [3.231, 3.715, 10.733], [-6.477, 3.711, 10.789], [-3.248, 3.737, 10.559], [-0.077, 3.723, 10.866], [1.726, 6.477, 10.846], [-1.618, 6.563, 10.959], [3.088, 3.883, 12.614], [-6.051, 3.766, 12.686], [-3.573, 3.924, 12.4], [-0.406, 3.493, 12.746], [2.202, 6.438, 12.744], [-1.741, 6.756, 13.009], [4.394, 5.502, 13.967], [-5.93, 1.802, 14.229], [1.466, 2.875, 14.173], [-2.187, 4.473, 14.2], [0.101, 5.015, 14.903], [-3.293, 2.156, 14.902], [0.291, 0.675, 14.718], [3.985, 3.327, 15.035], [-1.745, 6.801, 15.963], [2.274, 5.404, 15.99], [-0.92, 2.521, 15.956], [-4.901, 3.962, 15.962], [1.512, 3.021, 16.716], [-2.523, 4.429, 16.752], [-1.755, 0.229, 16.642], [-5.783, 1.661, 16.76], [-3.339, 2.089, 17.66], [0.702, 0.695, 17.636], [-0.129, 4.919, 17.659], [3.938, 3.536, 17.668], [-0.914, 2.562, 18.48], [-4.969, 3.981, 18.468], [2.31, 5.381, 18.509], [-1.731, 6.793, 18.501], [-5.782, 1.642, 19.396], [-1.731, 0.233, 19.376], [-2.533, 4.449, 19.375], [1.5, 3.051, 19.353], [-3.346, 2.105, 20.201], [0.693, 0.703, 20.197], [-0.11, 4.911, 20.241], [3.939, 3.519, 20.239], [-1.737, 6.784, 21.112], [2.318, 5.379, 21.102], [-4.976, 4.0, 21.051], [-0.913, 2.56, 21.088], [-5.775, 1.624, 22.018], [-1.733, 0.219, 22.067], [-2.53, 4.446, 21.957], [1.498, 3.044, 21.965]]}, "structure_relaxed_in_r2scan": {"lattice_angstrom": [[6.478, 5.61, 0.0], [-8.097, 2.805, 0.0], [2.812, -0.891, 38.334]], "species": ["Ir", "Ir", "Ir", "Ir", "Ga", "Ga", "Ga", "Ga", "Ir", "Ir", "Ir", "Ir", "Ga", "Ga", "Ga", "Ga", "Ga", "Zn", "Ga", "Zn", "O", "O", "O", "O", "O", "Zn", "O", "Zn", "Zn", "O", "Zn", "Zn", "Zn", "O", "O", "Zn", "O", "O", "Zn", "O", "O", "O", "Zn", "Zn", "Zn", "Zn", "Zn", "Zn", "Zn", "Zn", "Zn", "Zn", "O", "O", "O", "O", "O", "O", "O", "Zn", "Zn", "Zn", "Zn", "Zn", "Zn", "Zn", "O", "O", "O", "O", "O", "O", "O", "Zn", "Zn", "Zn", "Zn", "Zn", "Zn", "Zn", "O", "O", "O", "O", "O", "O", "O", "Zn", "Zn", "Zn", "Zn", "Zn", "Zn", "Zn", "O", "O", "O", "O", "O", "O", "O", "Zn", "Zn", "Zn", "Zn", "Zn", "Zn", "Zn", "O", "O", "O", "O", "O", "O", "O", "Zn", "Zn", "Zn", "Zn", "Zn", "Zn", "Zn", "O", "O", "O", "O", "O", "O", "O", "Zn", "Zn", "Zn", "Zn", "Zn", "Zn", "Zn", "O", "O", "O", "O", "O", "O", "O", "Ga", "Ga", "Ga", "Ga", "Ga", "Ga", "Ir", "Ir", "Ir", "Ir", "Ga", "Ga", "Ga", "Ga", "Ir", "Ir", "Ir", "Ir", "Ga", "Ga", "Ga", "Ga", "Ir", "Ir", "Ir", "Ir", "Ga", "Ga", "Ga", "Ga", "Ir", "Ir", "Ir", "Ir", "Ga", "Ga", "Ga", "Ga", "Ir", "Ir", "Ir", "Ir", "Ga", "Ga", "Ga", "Ga"], "cartesian_positions_angstrom": [[-2.883, 5.76, -15.462], [-6.181, 2.977, -15.668], [1.081, 4.376, -15.476], [-2.162, 1.483, -15.566], [-3.753, 3.292, -14.576], [3.493, 4.81, -14.448], [0.317, 1.89, -14.579], [-0.449, 6.132, -14.374], [-1.295, 3.625, -13.796], [6.082, 5.231, -13.703], [2.746, 2.359, -13.886], [1.9, 6.297, -13.056], [-3.051, 5.813, -12.916], [-6.006, 2.814, -13.098], [1.073, 3.992, -12.915], [-2.13, 1.366, -12.952], [-1.925, 3.968, -11.488], [-4.469, 2.359, -11.098], [6.489, 5.381, -11.231], [2.473, 2.314, -11.364], [-1.443, 0.618, -10.155], [-0.49, 4.052, -10.102], [-3.348, 3.692, -10.21], [-1.312, 6.702, -10.106], [1.281, 1.104, -10.256], [-3.12, 5.875, -10.471], [3.217, 3.713, -10.105], [3.204, 5.551, -10.899], [0.358, 5.746, -10.89], [1.805, 6.496, -9.814], [-0.313, 2.204, -10.298], [-3.239, 3.694, -8.216], [-6.488, 3.756, -8.246], [-3.201, 5.615, -7.648], [-1.64, 2.743, -7.574], [3.174, 3.74, -8.127], [0.003, 5.648, -7.411], [3.271, 5.564, -7.423], [1.656, 6.582, -7.921], [0.036, 0.036, -7.489], [-4.888, 2.899, -7.509], [1.536, 2.825, -7.571], [-1.533, 6.612, -8.114], [-0.076, 3.842, -8.064], [-1.634, 0.831, -8.134], [-4.859, 2.848, -5.52], [-3.235, 5.608, -5.614], [-1.631, 2.792, -5.561], [-0.012, 5.62, -5.439], [0.01, 0.014, -5.517], [1.601, 2.801, -5.566], [3.254, 5.588, -5.455], [-6.479, 3.757, -4.902], [3.238, 3.699, -4.926], [-3.222, 3.758, -4.93], [-1.652, 6.555, -4.911], [-1.611, 0.944, -4.9], [-0.013, 3.728, -4.918], [1.629, 6.572, -4.91], [-6.478, 3.74, -2.929], [3.239, 3.74, -2.929], [-3.239, 3.74, -2.929], [-1.619, 6.545, -2.929], [-1.619, 0.935, -2.929], [0.0, 3.74, -2.929], [1.619, 6.545, -2.929], [-4.858, 2.805, -2.296], [-3.239, 5.61, -2.296], [-1.619, 2.805, -2.296], [0.0, 5.61, -2.296], [0.0, 0.0, -2.296], [1.619, 2.805, -2.296], [3.239, 5.61, -2.296], [-4.858, 2.805, -0.316], [-3.239, 5.61, -0.316], [-1.619, 2.805, -0.316], [0.0, 5.61, -0.316], [0.0, 0.0, -0.316], [1.619, 2.805, -0.316], [3.239, 5.61, -0.316], [-6.478, 3.74, 0.316], [3.239, 3.74, 0.316], [-3.239, 3.74, 0.316], [-1.619, 6.545, 0.316], [-1.619, 0.935, 0.316], [0.0, 3.74, 0.316], [1.619, 6.545, 0.316], [-6.478, 3.74, 2.296], [3.239, 3.74, 2.296], [-3.239, 3.74, 2.296], [-1.619, 6.545, 2.296], [-1.619, 0.935, 2.296], [0.0, 3.74, 2.296], [1.619, 6.545, 2.296], [-4.858, 2.805, 2.929], [-3.239, 5.61, 2.929], [-1.619, 2.805, 2.929], [0.0, 5.61, 2.929], [0.0, 0.0, 2.929], [1.619, 2.805, 2.929], [3.239, 5.61, 2.929], [-4.859, 2.812, 4.907], [-3.229, 5.618, 4.904], [-1.613, 2.808, 4.918], [0.005, 5.617, 4.89], [0.005, 0.002, 4.903], [1.62, 2.805, 4.898], [3.243, 5.618, 4.909], [-6.479, 3.747, 5.548], [3.239, 3.739, 5.525], [-3.24, 3.75, 5.527], [-1.605, 6.546, 5.55], [-1.61, 0.932, 5.536], [0.014, 3.758, 5.537], [1.615, 6.549, 5.54], [1.603, 6.538, 7.51], [-3.241, 3.765, 7.503], [0.029, 3.798, 7.504], [3.228, 3.736, 7.491], [-1.572, 6.562, 7.519], [-6.499, 3.75, 7.521], [-1.582, 0.92, 7.523], [3.232, 5.607, 8.087], [-1.593, 2.833, 8.026], [-1.593, 8.401, 8.199], [-4.863, 2.807, 8.12], [1.613, 2.817, 8.184], [-3.223, 5.652, 8.124], [0.011, 5.626, 8.283], [3.337, 5.647, 10.046], [-1.574, 2.785, 9.982], [-4.872, 2.776, 10.063], [1.568, 2.796, 10.145], [6.451, 5.632, 10.235], [-3.158, 5.741, 10.065], [0.006, 5.67, 10.283], [-1.605, 1.0, 10.575], [3.226, 3.752, 10.728], [-6.46, 3.734, 10.783], [-3.184, 3.793, 10.476], [-0.052, 3.747, 10.869], [1.728, 6.529, 10.829], [-1.613, 6.584, 10.981], [3.08, 3.904, 12.625], [-5.901, 3.792, 12.69], [-3.526, 3.968, 12.337], [-0.412, 3.511, 12.75], [2.197, 6.48, 12.748], [-1.745, 6.739, 13.038], [4.376, 5.505, 14.002], [-5.955, 1.786, 14.239], [1.461, 2.9, 14.191], [-2.199, 4.457, 14.203], [0.098, 5.001, 14.882], [-3.323, 2.15, 14.896], [0.238, 0.702, 14.466], [3.943, 3.304, 15.038], [-1.776, 6.779, 15.95], [2.258, 5.369, 16.017], [-0.927, 2.489, 15.958], [-4.913, 3.936, 15.972], [1.485, 2.978, 16.723], [-2.534, 4.406, 16.746], [-1.758, 0.201, 16.634], [-5.826, 1.637, 16.747], [-3.356, 2.056, 17.651], [0.681, 0.664, 17.666], [-0.163, 4.888, 17.656], [3.915, 3.503, 17.679], [-0.94, 2.53, 18.478], [-4.987, 3.953, 18.471], [2.29, 5.35, 18.512], [-1.76, 6.76, 18.488], [-5.802, 1.611, 19.374], [-1.749, 0.202, 19.387], [-2.551, 4.419, 19.37], [1.474, 3.037, 19.341], [-3.369, 2.078, 20.179], [0.668, 0.669, 20.208], [-0.127, 4.878, 20.243], [3.916, 3.492, 20.256], [-1.743, 6.728, 21.111], [2.292, 5.342, 21.094], [-5.018, 3.993, 21.035], [-0.909, 2.543, 21.091], [-5.792, 1.576, 21.998], [-1.771, 0.183, 22.091], [-2.55, 4.422, 21.94], [1.487, 3.003, 21.978]]}}], "notes_on_the_results": {"notes": ["at electron barriers under 0.37 eV the Fermi level is inside r²SCAN's own conduction band, whose electrons may hold the barrier up", "the search could add or remove atoms at the chemical potentials given, as if from a reservoir, and the interface energy includes what that gained; had the two crystals been their only source, with pure elements left over, the same cells would give 1.66 J/m², or less if those elements reacted in turn"]}, "run_times": ["structure search with the learned potential PET-MAD (189 atoms): 859 s on 16 vCPUs (AMD EPYC).", "r²SCAN relaxation in our DFT code (189 atoms): 737 s on 16 vCPUs (AMD EPYC).", "r²SCAN single point in our DFT code (189 atoms): 2,012 s on 16 vCPUs (Intel Xeon)."]}